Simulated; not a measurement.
{"formula": "GeS", "space_group": "P2_1/m", "property": "self-trapping of a carrier as a small polaron", "of": {"carrier": "electron"}, "method": {"name": "r²SCAN+rVV10 supercell at one k-point, searched from several distortions in PBEsol, with the carrier's self-interaction avoided by taking its energy from an orbital of the distorted, neutral cell and its forces from a run with a twentieth of it", "program": "VASP 6.6.1, with our DFT code for the permittivities", "known_error": "In 34 cases in oxides and halides, of which only three were free holes, it agreed with measurement on whether a carrier traps itself."}, "notes": ["A starting distortion around a single atom was calculated for Ge, and for no other element."], "caution": "Some of these results are doubtful; see the notes after them.", "structure": {"cell": {"a": 4.495, "b": 3.636, "c": 5.639, "beta": 110.66}, "sites": [["Ge", "2e", 0.2421, 0.25, 0.389], ["S", "2e", 0.1326, 0.25, 0.7771]], "relaxed_in": "r²SCAN+rVV10", "starting_structure": "a calculated one from the Alexandria database"}, "values": {"trapping_energy_eV": 0.0}, "ground_state": {"method": "r²SCAN+rVV10", "program": "our DFT code", "energy_above_hull_meV_per_atom": 50, "magnetic_order": "none"}, "notes_on_the_results": {"notes": ["The perfect crystal gains by a distortion that a defect or a carrier set off in another calculation, so it is probably unstable at 0 K, and these numbers are for the undistorted form.", "The supercell has 48 atoms, and its images lie 10.6 Å apart. In that cell, at one mean-value k-point, away from Γ, VASP relaxed three starting distortions with PBEsol, in which none bound the electron, and then the likeliest of them with r²SCAN+rVV10. In r²SCAN+rVV10, at that k-point, the undistorted cell's lowest empty orbital is 64% on Ge and 36% on S, counting only what lies within spheres about the atoms, which would miss much of it if it is s-like.", "No self-trapped electron was found. From the likeliest starting structure it spread too far to count as localised in both functionals, even when the forces that it exerts on the atoms were artificially increased. So the trapping energy is given as 0. A large polaron, wider than the cell, isn't ruled out.", "The remaining notes are on the crystal's structure and ground state.", "Another structure of this formula, a measured one (COD 2107064) in space group Pnma, whose strongest bonds, judged by their lengths, form layers, lies 30 meV per atom below the crystal.", "In r²SCAN+rVV10, a gap as narrow as this crystal's is often half the real one, or less."]}, "run_times": {"this_property": ["Our DFT code, r²SCAN single point, 2 runs (4 atoms): 4 s (96 k-points) and 8 s (420 k-points) on 4 vCPUs (AMD EPYC).", "Our DFT code, r²SCAN single point with band energies, 4 runs (4 atoms, 270 k-points): from 5 s (bands at 20 k-points) to 10 s (bands at 390 k-points) on 4 vCPUs (AMD EPYC), summing to 29 s.", "Our DFT code, r²SCAN DFPT Γ-point phonons, permittivity and Born charges with their ground state (4 atoms, 420 k-points, further k-points of its own for the field's response): 32 s on 16 vCPUs (AMD EPYC)."]}}